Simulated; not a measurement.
{"reaction": "TiCl4 + H2 → TiHCl3 + HCl", "what": "Exchange of Cl in titanium tetrachloride with H2, in the gas", "about": "Each species is calculated as one uncharged molecule in vacuum, in its lowest form found, whatever its form in a real solid, liquid or vapour. Molecules are chosen to fill series, and some have never been made.", "series": ["Exchange of Cl in MCl4 with H2, in the gas", "Exchange of X in TiX4 with H2, in the gas", "Exchange of Cl in TiCl4 with a co-reactant, in the gas"], "method": {"program": "The DFT code, in Gaussian basis sets, with all electrons and scalar relativity (X2C).", "structures": "Shapes, conformers and spins were searched with the learned potential OrbMol-v2. The lowest few of each spin were then relaxed in PBE0-D3(BJ), which also gave the harmonic vibrations. That used x2c-TZVPPall on C and H, and the energies' basis on other atoms.", "energies": "Single points on those structures, each with a search for lower electronic states, in x2c-TZVPPall (quadruple zeta from K on) with added diffuse functions, and with no counterpoise correction. Open shells are unrestricted, and so is a singlet where that lowers it. Each species has the spin that is lowest in ωB97M-V, which is the main method. ωB97M(2) is a double hybrid.", "CCSD(T)": "On restricted Hartree–Fock orbitals, in x2c-TZVPPall, plus MP2's change on going to x2c-QZVPPall with added diffuse functions. Hf to Hg instead have cc-pwCVTZ-PP and cc-pwCVQZ-PP, with core potentials. The valence is correlated, with any shells just under it, and the rest is frozen. It isn't extrapolated to a complete basis.", "thermal_terms": "An ideal gas at 1 bar, of rigid rotors with PBE0-D3(BJ)'s unscaled harmonic vibrations. The entropy of modes under about 100 cm⁻¹ is damped by Grimme's formula. Only one conformer counts, so entropies and free energies of floppy molecules are rough. All the methods share these terms, and the spin–orbit shift.", "charges_and_bond_orders": "Intrinsic charges and spin populations come from the DFT code's own form of intrinsic atomic orbitals, and bond orders are Wiberg–Mayer indices in similar orbitals.", "spin_orbit_coupling": "Only degenerate radicals' first-order lowering is counted, from their PBE0 orbitals, or for a free atom from the DFT code's built-in PBE atom."}, "check_against_measurements": "This reaction counts as unchecked, as the check had too few cases like it. On 30 measured exchange enthalpies (nearly all the mean, per ligand, of replacing all of a centre's halides, methyls or hydrides with HF or water), ωB97M-V is off by a mean of 5 kJ/mol (11%), and passes the marks that were set beforehand.", "check_of_the_search": "Of 139 random reactions that were searched again, with 2.5 times the effort and other random starts, 0 of 263 species and 2 of 32 saddles came out over 4 kJ/mol lower. The largest fall in a barrier was 41 kJ/mol (13%). The reaction enthalpies moved by a mean of 0.1 kJ/mol (0.04%). That leaves out 1 whose repeat hadn't ended.", "products_less_reactants": {"enthalpy_at_298_K_kJ_per_mol": {"ωB97M-V": 151.0, "PBE0-D3(BJ)": 162.8, "r²SCAN-D4": 180.0, "ωB97M(2)": 167.8, "CCSD(T)": 162.2}, "agreement": "The 5 values agree on its sign. They span 29 kJ/mol, or 19% of ωB97M-V's.", "its_parts_kJ_per_mol": {"ωB97M-V electronic energy": 149.8, "spin–orbit shift": 0.0, "PBE0-D3(BJ) zero-point energy": 4.0, "heating to 298 K": -2.8}, "PBE0-D3(BJ)_entropy_at_298_K_J_per_mol_K": 41, "ωB97M-V_Gibbs_energy_at_1_bar_kJ_per_mol": {"298 K": 139, "500 K": 131, "700 K": 123}, "D3(BJ)_dispersion's_part_of_PBE0's_value_kJ_per_mol": 5.4}, "barrier": {"path": "One step, in the reactant's spin, in which one molecule of the co-reactant binds to the centre, and passes a hydrogen to the leaving ligand's donor atom. No other mechanism was searched, and one may be faster.", "search": "It's the lowest found in 16 tries with the learned potential OrbMol-v2, refined in PBE0-D3(BJ). It was followed downhill to both sides in PBE0-D3(BJ) too.", "check_against_measurements": "This kind of step is unchecked, as the check had no such case. A check on 9 measured activation energies (of β-hydride elimination from alkyls of B, Al and Ga, and of the decay of SiH4, Si2H6 and GeH4) missed its marks, as only 5 gave a saddle in PBE0. With ωB97M-V added for such saddles, 9 of the same cases give one, and ωB97M-V is off by a mean of 10 kJ/mol (6.3%), and most on Si2H6, whose saddle lies under its products. Its changes between like molecules are 83% off, and too few are clear for a verdict.", "from_the_separate_reactants_to_the_saddle_without_tunnelling": {"enthalpy_at_298_K_kJ_per_mol": {"ωB97M-V": 165.1, "PBE0-D3(BJ)": 162.6, "r²SCAN-D4": 173.4, "ωB97M(2)": 176.0, "CCSD(T)": 173.2}, "agreement": "The 5 values agree on its sign. They span 13 kJ/mol, or 8% of ωB97M-V's.", "its_parts_kJ_per_mol": {"ωB97M-V electronic energy": 164.1, "spin–orbit shift": 0.0, "PBE0-D3(BJ) zero-point energy": 7.3, "heating to 298 K": -6.3}, "PBE0-D3(BJ)_entropy_at_298_K_J_per_mol_K": -95, "ωB97M-V_Gibbs_energy_at_1_bar_kJ_per_mol": {"298 K": 193, "500 K": 214, "700 K": 235}, "D3(BJ)_dispersion's_part_of_PBE0's_value_kJ_per_mol": -4.2}, "saddle_in_PBE0-D3(BJ)": {"imaginary_wavenumber_cm⁻¹": 130, "breaking": [{"bond": "H–H", "length_Å": 1.442, "order": 0.12}, {"bond": "Ti–Cl", "length_Å": 2.85, "order": 0.23}], "forming": [{"bond": "Cl–H", "length_Å": 1.332, "order": 0.78}, {"bond": "Ti–H", "length_Å": 1.711, "order": 0.7}], "moving_hydrogen's_intrinsic_charge_e": 0.22, "centre's_intrinsic_charge_e": 1.15, "atoms_Å": "Ti 0.000 0.000 0.000; Cl 0.690 -1.887 -0.789; Cl 0.323 2.698 0.859; Cl -0.700 -0.424 2.013; Cl -1.416 0.766 -1.459; H 1.597 0.602 -0.124; H 1.293 1.915 0.390"}}, "rates": {"method": "Transition-state theory for this one path, with no tunnelling or recrossing, for a free precursor molecule in 100 Pa of the co-reactant. It's capped where the step or its reverse would outrun the collisions of hard spheres 5 Å across. It's the forward rate alone, in the high-pressure limit, so a small molecule at a reactor's pressure can be far slower, and a surface far faster. The rates aren't checked against measurements, and an error of 10 kJ/mol changes one 8-fold at 300 °C. The methods share their entropies, whose error can be tenfold too, and isn't in the spread.", "200 °C": {"log10_of_the_rate_per_s": {"ωB97M-V": -13.3, "PBE0-D3(BJ)": -13.0, "r²SCAN-D4": -14.2, "ωB97M(2)": -14.5, "CCSD(T)": -14.2}, "spread_across_methods_in_powers_of_ten": 1.5, "in_ωB97M-V": {"set_by": "the saddle", "ΔH_kJ_per_mol": 163, "log10_of_the_prefactor_of_exp(−ΔH/RT)_per_s": 4.7}}, "300 °C": {"log10_of_the_rate_per_s": {"ωB97M-V": -10.1, "PBE0-D3(BJ)": -9.9, "r²SCAN-D4": -10.9, "ωB97M(2)": -11.1, "CCSD(T)": -10.8}, "spread_across_methods_in_powers_of_ten": 1.2, "in_ωB97M-V": {"set_by": "the saddle", "ΔH_kJ_per_mol": 162, "log10_of_the_prefactor_of_exp(−ΔH/RT)_per_s": 4.7}}, "400 °C": {"log10_of_the_rate_per_s": {"ωB97M-V": -7.8, "PBE0-D3(BJ)": -7.7, "r²SCAN-D4": -8.5, "ωB97M(2)": -8.7, "CCSD(T)": -8.5}, "spread_across_methods_in_powers_of_ten": 1.0, "in_ωB97M-V": {"set_by": "the saddle", "ΔH_kJ_per_mol": 162, "log10_of_the_prefactor_of_exp(−ΔH/RT)_per_s": 4.7}}}, "species": [{"species": "TiCl4", "name": "titanium tetrachloride", "formula": "Cl4Ti", "spin": "singlet", "starts_relaxed": {"by the learned potential": 16, "by DFT, until clearly higher": 3}, "in_PBE0-D3(BJ)": {"bonds_to_the_centre": [{"ligand": "Cl", "count": 4, "distances_Å": {"Ti–Cl": 2.163}, "bond_order": 1.08, "relaxed_force_constant_N_per_m": 269, "ligand's_intrinsic_charge_e": -0.29}], "angles_degrees": {"Cl–Ti–Cl": [109]}, "centre's_charge_e": {"intrinsic": 1.18, "Bader": 2.06}, "dipole_moment_D": 0.0, "highest_filled_level_eV": -9.63, "orbital_gap_eV": 5.93, "zero_point_energy_kJ_per_mol": 15.2, "entropy_at_298_K_J_per_mol_K": 351, "strongest_harmonic_infrared_bands_[cm⁻¹,km/mol]": [[509, 438]], "atoms_Å": "Ti 0.000 0.000 0.000; Cl 1.561 -1.172 -0.932; Cl 0.659 2.050 0.199; Cl -0.437 -0.809 1.957; Cl -1.782 -0.070 -1.223"}}, {"species": "H2", "name": "hydrogen", "formula": "H2", "smiles": "[H][H]", "spin": "singlet"}, {"species": "TiHCl3", "name": "trichlorohydridotitanium", "formula": "HCl3Ti", "spin": "singlet", "starts_relaxed": {"by the learned potential": 16, "by DFT, until clearly higher": 3}, "in_PBE0-D3(BJ)": {"bonds_to_the_centre": [{"ligand": "H", "count": 1, "distances_Å": {"Ti–H": 1.659}, "bond_order": 0.88, "relaxed_force_constant_N_per_m": 193, "ligand's_intrinsic_charge_e": -0.21}, {"ligand": "Cl", "count": 3, "distances_Å": {"Ti–Cl": 2.163}, "bond_order": 1.07, "relaxed_force_constant_N_per_m": 265, "ligand's_intrinsic_charge_e": -0.32}], "angles_degrees": {"Cl–Ti–Cl": [115, 116], "Cl–Ti–H": [103]}, "centre's_charge_e": {"intrinsic": 1.16, "Bader": 1.99}, "dipole_moment_D": 0.17, "highest_filled_level_eV": -9.65, "orbital_gap_eV": 6.21, "zero_point_energy_kJ_per_mol": 27.7, "entropy_at_298_K_J_per_mol_K": 336, "strongest_harmonic_infrared_bands_[cm⁻¹,km/mol]": [[114, 4], [404, 9], [452, 59], [573, 292], [1842, 123]], "atoms_Å": "Ti 0.000 0.000 0.000; H 0.394 -1.609 0.091; Cl 0.156 0.405 -2.119; Cl 1.512 0.925 1.239; Cl -2.007 0.037 0.805"}}, {"species": "HCl", "name": "hydrogen chloride", "formula": "HCl", "smiles": "Cl", "spin": "singlet"}], "run_times": ["search over shapes, conformers and spins, with the learned potential OrbMol-v2, 4 runs (2 to 5 atoms): 9 to 27 s each on 4 vCPUs (AMD EPYC).", "PBE0-D3(BJ) relaxations and vibrations, in the DFT code, 4 runs (2 to 5 atoms): 3 to 136 s each on 4 vCPUs (AMD EPYC).", "single points in four functionals, with PBE0's charges and bond orders, in the DFT code, 5 runs (2 to 7 atoms): 8 to 48 s each on 4 vCPUs (AMD EPYC).", "CCSD(T) in a triple-zeta basis, and MP2 in a quadruple-zeta one, in the DFT code, 2 runs (5 atoms): 16 to 25 s each on 8 vCPUs (AMD EPYC).", "CCSD(T) in a triple-zeta basis, and MP2 in a quadruple-zeta one, in the DFT code, 2 runs (2 atoms): 3 s each on 4 vCPUs (AMD EPYC).", "search for the saddle point, with the learned potential OrbMol-v2 (7 atoms): 106 s on 4 vCPUs (AMD EPYC).", "PBE0-D3(BJ) saddle search and vibrations, in the DFT code (7 atoms): 330 s on 4 vCPUs (AMD EPYC).", "CCSD(T) in a triple-zeta basis, and MP2 in a quadruple-zeta one, in the DFT code (7 atoms): 20 s on 16 vCPUs (AMD EPYC)."]}